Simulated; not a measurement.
{"formula": "AgScTiS4", "space_group": "Imma", "property": "lattice thermal conductivity", "of": {"temperature_K": 600}, "method": {"name": "the phonons' Boltzmann equation with three-phonon, four-phonon and isotope scattering but none by electrons, and wave-like tunnelling between branches, on forces from r²SCAN", "program": "The DFT code, phono3py 4.13 and FourPhonon 1.3, with our own scripts for the force constants", "known_error": "In our tests near 300 K, some in PBEsol, crystals that were too anharmonic for this method or had imaginary modes came out at 0.3 to 4 times the measured value."}, "notes": ["The crystal is taken as perfectly ordered, and any mixing of its elements on one kind of site, as in a solid solution, would usually lower the conductivity, and greatly if their masses differ widely.", "In r²SCAN the crystal has no gap, or one of under 0.1 eV. Heat that electrons carry, which is most of a good metal's, is left out, and so is their scattering of phonons. In our test, InAs, InSb and black phosphorus, whose calculated gaps are under 0.1 eV, came within 13% of their measured conductivities. Cu, TiC and θ-TaN came within 15% of the lattice's part in published calculations that have that scattering, but W was 4 times as high. Al was about 2 to 3.5 times as high as published even without it. TiN, HfN, TaC and NbC, which were checked for their high values, were 4 to 9 times as high as published lattice parts.", "An element's sites are numbered in the order in which the structure lists them.", "The supercells' electrons are smeared by 0.2 eV, which weakens any anomaly that comes from the Fermi surface.", "Wavevectors q are in the reciprocal axes of the conventional cell.", "The remaining notes are on the crystal's structure and ground state.", "r²SCAN puts Cu's and Ag's filled d levels too high, so such a compound's gap is typically 0.6 to 1.1 eV too narrow, and can close."], "caution": "Some of these results are doubtful; see the notes after them.", "values": {"conductivity_W_per_m_K": null}, "structure": {"cell": {"a": 7.278, "b": 7.552, "c": 10.517}, "sites": [["Ag", "4e", 0, 0.25, 0.6302], ["Sc", "4a", 0, 0, 0], ["Ti", "4c", 0.25, 0.25, 0.25], ["S", "8h", 0, 0.0295, 0.2458], ["S", "8i", 0.2368, 0.25, 0.0192]], "relaxed_in": "r²SCAN", "starting_structure": "a calculated one from the Alexandria database"}, "ground_state": {"method": "r²SCAN", "program": "dft", "energy_above_hull_meV_per_atom": 0, "magnetic_order": "none"}, "notes_on_the_results": {"notes": ["The conductivity isn't settled, since at 600 K the calculated widths of its phonons are on average 11.7% of their frequencies, and we trust this perturbation theory only up to 8%. The fitted force constants give no imaginary phonon.", "The solution itself came to 1.22 W/(m K), as a mean over directions. That and the figures below may be far off, and count as no values. In our tests, crystals that were too anharmonic mostly came out at 0.4 to 0.9 times their measured conductivities, but CuI at 4 times. The force constants were fitted to the forces in 100 randomly displaced supercells, without the long-range forces of Born charges, which need a gap.", "By direction, the solution came to 1.36 W/(m K) along a, 1.15 along b and 1.16 along c.", "The heat capacity is 1.96 MJ/(m³ K). In displacements as large as classical thermal motion's, the cubic forces are 29% of the harmonic ones. The strongest bonds set that figure, which says little of a loosely held atom. Over all the modes, most of which carry little heat, the phonons' widths are on average 11.7% of their frequencies. Four-phonon collisions make 19% of the scattering of those that carry the heat.", "Half of the heat is carried by phonons below 41 cm⁻¹, and nine tenths below 164, in a spectrum that reaches 389. Half is carried by free paths of over 9.5 nm, in modes that hold 0.72% of the heat capacity. Half is carried by phonons that are faster than 2.3 km/s, and half by those that live longer than 4.4 ps. These medians follow whichever modes still carry the heat, so more scattering can raise them.", "By frequency, in steps of 25 cm⁻¹ from zero, the shares of the heat are 24, 39, 10, 4, 6, 5, 3, 2, 1 and 1%, with 4% above 250. By branch, counted from the lowest at each wavevector, the first 6 carry 26, 32, 14, 1, 1 and 1%, and the other 36 together 27%.", "These are the 8 modes with the largest shares of the heat on this mesh of 630 wavevectors, each with its number of equivalent wavevectors, its frequency, speed and lifetime, and their joint share: branch 3 at q = (0, 1/7, 0), ×2, 35 cm⁻¹, 5.2 km/s, 12 ps, 3.8%; branch 2 at q = (1/9, 0, 0), ×2, 16 cm⁻¹, 3.0 km/s, 40 ps, 3.2%; branch 2 at q = (0, 0, 1/5), ×2, 19 cm⁻¹, 2.8 km/s, 32 ps, 3.0%; branch 3 at q = (0, 0, 1/5), ×2, 32 cm⁻¹, 4.9 km/s, 9.4 ps, 2.6%; branch 2 at q = (1/9, 1/7, 1/5), ×8, 29 cm⁻¹, 2.6 km/s, 9.8 ps, 2.2%; branch 1 at q = (1/9, 1/7, 0), ×4, 23 cm⁻¹, 2.6 km/s, 15 ps, 1.8%; branch 3 at q = (1/9, 0, 1/5), ×4, 44 cm⁻¹, 4.8 km/s, 4.2 ps, 1.8%; branch 1 at q = (1/9, 1/7, 1/5), ×8, 22 cm⁻¹, 2.2 km/s, 11 ps, 1.8%. The modes nearest Γ also stand for the longer waves that the mesh misses, so their shares, and those of the lowest frequencies, depend on the mesh. The four-phonon rates are sampled at random, so the lifetime and share of a mode that is scattered mostly that way can be far off.", "It would be 19% higher without four-phonon scattering, the same with one isotope of each element, and the same by relaxation times, which treat every collision as resisting the flow. Tunnelling between modes gives 36% of it, or 0.44 W/(m K), which is left out of the shares of the heat above. Our own correction for the longest sound waves, which phono3py's mesh samples poorly, gives 9% of the conductivity. In grains of 100 nm, whose walls scatter every phonon, it is 1.08 W/(m K), or 89% as much. That includes 0.44 W/(m K) of tunnelling, which was calculated again with the walls' scattering added to the modes' widths. Of the heat in those grains, tunnelling aside, half is carried below 46 cm⁻¹ and nine tenths below 183, and the lowest three branches carry 65%. With tunnelling, the conductivity within such a grain is 1.22 W/(m K) along a, 1.02 along b and 1.01 along c. Tunnelling isn't calculated again for the mean values without four-phonon scattering and with one isotope of each element, but is held at 0.44 W/(m K).", "By the fitted force constants, the lowest optical mode at Γ is 63 cm⁻¹, moving the atoms mostly along b, with 93% of its kinetic energy on Ti; and the lowest mode of the waves that double the cell, at q = (1/2, 0, 1/2), is 40 cm⁻¹, moving the atoms mostly along b, with 37% of its kinetic energy on Ag, 33% on S (21% on S2 and 12% on S1), 18% on Sc and 12% on Ti. Under 40 cm⁻¹ the fit can be off by tens of cm⁻¹, and can hide a weak instability. A mode can be low because its atoms are heavy, so these shares needn't show which atom is held most loosely.", "At 600 K its phonons are strongly damped. Heat then also shifts their frequencies, which is left out, and can change the value by a third or more.", "A separate calculation of its harmonic spectrum, by frozen waves, found no imaginary mode at its own wavevectors."]}, "run_times": {"this_property": ["Drawing of randomly displaced supercells: 1 s on 4 vCPUs (Intel Xeon).", "r²SCAN single point, 104 runs: from 16 s (42 atoms, 24 k-points) to 68 s (70 atoms, 36 k-points) on 16 vCPUs (AMD EPYC), summing to 56 min.", "phono3py and FourPhonon, phonon Boltzmann transport with three-phonon scattering and randomly sampled four-phonon processes, after a fit of force constants to given forces (14 atoms, 630 three-phonon q-points): 3.3 min on 16 vCPUs (Intel Xeon).", "Together these used 16 vCPU-hours."]}}